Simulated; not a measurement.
{"formula": "MgSc2HfN4", "space_group": "P2/m", "property": "Seebeck coefficient against doping and temperature", "of": {"carriers": "holes"}, "method": {"name": "Boltzmann equation at a constant relaxation time, on r²SCAN's bands with spin–orbit coupling", "program": "The DFT code and BoltzTraP2 26.3.1", "known_error": "In our tests on six undoped semimetals at 300 K, it had the wrong sign in four, and missed the measured coefficients by 9 to 177 μV/K. In later tests with the DFT code on ScAs and WSi₂, whose bands overlap by over 1 eV, it had the right signs, and missed their small coefficients by up to 7 μV/K. In our tests on 18 doped crystals with gaps under 1 eV in r²SCAN, it missed 76 measured coefficients by 24 μV/K in the median, and nine in ten by under 100."}, "notes": ["BoltzTraP2 interpolated the bands from 357 k-points that symmetry leaves distinct, and misses further points near the edges by about 1 meV.", "The undoped values hang on the gap, and the coefficient above all on the assumption that electrons and holes have the same relaxation time.", "Each mass is that of one parabolic band with as many holes and the same conductivity or Seebeck coefficient. Those are of the holes alone, and count the undoped crystal's own among them.", "The values without an axis are for grains of all orientations side by side. In so low a symmetry the axes are the conductivity's principal ones, which are found anew at each doping and temperature.", "While one sign of carrier conducts, the coefficient depends on how the relaxation time changes with energy, and not on its length. The second set of values has scattering in proportion to the density of states, which in doped crystals missed measurements by more, nearly always falling short, and sometimes had the wrong sign.", "Doping only moves the Fermi level in the static crystal's bands, which is crude at 10²¹ per cm³. Phonon drag and polarons are left out, and whether the crystal can be so doped or so heated isn't calculated."], "caution": "Some of these results are doubtful; see the notes after them.", "structure": {"cell": {"a": 5.462, "b": 3.182, "c": 5.478, "beta": 109.05}, "sites": [["Mg", "1a", 0, 0, 0], ["Sc", "1f", 0, 0.5, 0.5], ["Sc", "1g", 0.5, 0, 0.5], ["Hf", "1e", 0.5, 0.5, 0], ["N", "2m", 0.2563, 0, 0.754], ["N", "2n", 0.2582, 0.5, 0.2519]], "relaxed_in": "r²SCAN", "starting_structure": "a calculated one from the Alexandria database"}, "values": {"net_doping_per_cm3": [1e+18, 1e+19, 1e+20, 1e+21], "seebeck_coefficient_microvolt_per_K": {"300 K": [125, 284, 141, 47], "600 K": [-89, 39, 218, 91], "900 K": [-83, -53, 175, 129]}, "seebeck_coefficient_with_scattering_by_density_of_states_microvolt_per_K": {"300 K": [-94, 170, 67, 21], "600 K": [-186, -155, 94, 42], "900 K": [-156, -155, -56, 58]}, "seebeck_coefficient_by_axis_microvolt_per_K": {"best conducting": {"300 K": [9, 282, 136, 46], "600 K": [-160, -55, 226, 88], "900 K": [-141, -119, 263, 125]}, "second": {"300 K": [137, 279, 136, 51], "600 K": [-161, -53, 210, 99], "900 K": [-143, -121, 125, 139]}, "third": {"300 K": [258, 294, 153, 46], "600 K": [321, 332, 216, 89], "900 K": [293, 302, 129, 124]}}, "conductivity_over_relaxation_time_1e18_per_ohm_m_s": {"300 K": [0.088, 0.44, 3.9, 32], "600 K": [1.1, 1.1, 3.7, 31], "900 K": [3.5, 3.4, 4.3, 29]}, "conductivity_over_relaxation_time_by_axis_1e18_per_ohm_m_s": {"best conducting": {"300 K": [0.096, 0.6, 5.1, 40], "600 K": [1.5, 1.2, 4.7, 38], "900 K": [4.7, 4.3, 4.6, 36]}, "second": {"300 K": [0.092, 0.39, 3.5, 28], "600 K": [1.4, 1.2, 3.3, 27], "900 K": [4.5, 4.2, 4.2, 27]}, "third": {"300 K": [0.075, 0.32, 3.2, 28], "600 K": [0.51, 0.76, 3.1, 26], "900 K": [1.4, 1.6, 4.0, 25]}}, "undoped_seebeck_coefficient_microvolt_per_K": {"300 K": -148, "600 K": -101, "900 K": -87}, "undoped_seebeck_coefficient_with_scattering_by_density_of_states_microvolt_per_K": {"300 K": -253, "600 K": -187, "900 K": -156}, "undoped_seebeck_coefficient_by_axis_microvolt_per_K": {"best conducting": {"300 K": -237, "600 K": -168, "900 K": -143}, "second": {"300 K": -253, "600 K": -169, "900 K": -145}, "third": {"300 K": 380, "600 K": 316, "900 K": 292}}, "undoped_conductivity_over_relaxation_time_1e18_per_ohm_m_s": {"300 K": 0.092, "600 K": 1.2, "900 K": 3.6}, "undoped_conductivity_over_relaxation_time_by_axis_1e18_per_ohm_m_s": {"best conducting": {"300 K": 0.12, "600 K": 1.5, "900 K": 4.7}, "second": {"300 K": 0.11, "600 K": 1.5, "900 K": 4.6}, "third": {"300 K": 0.043, "600 K": 0.49, "900 K": 1.4}}, "undoped_carriers_of_each_sign_per_cm3": {"300 K": 5.9e+17, "600 K": 8.4e+18, "900 K": 2.8e+19}, "fermi_level_below_the_valence_band_top_eV": {"300 K": [-0.06, -0.01, 0.08, 0.27], "600 K": [-0.1, -0.07, 0.04, 0.25], "900 K": [-0.13, -0.12, -0.02, 0.23]}, "conductivity_mass_in_electron_masses": {"300 K": [0.64, 0.65, 0.72, 0.89], "600 K": [0.75, 0.75, 0.78, 0.92], "900 K": [0.84, 0.84, 0.85, 0.97]}, "seebeck_mass_in_electron_masses": {"300 K": [0.92, 0.96, 1.2, 1.6], "600 K": [1.3, 1.3, 1.4, 1.6], "900 K": [1.4, 1.4, 1.5, 1.7]}, "highest_power_factor_over_relaxation_time_1e10_W_per_m_K2_s": {"300 K": 8.6, "600 K": 26, "900 K": 48}, "doping_at_that_power_factor_per_cm3": {"300 K": 3e+20, "600 K": 6e+20, "900 K": 1e+21}, "seebeck_coefficient_at_that_power_factor_microvolt_per_K": {"300 K": 93, "600 K": 118, "900 K": 129}, "with_a_coefficient_of_at_least_100_microvolt_per_K": {"highest_power_factor_over_relaxation_time_1e10_W_per_m_K2_s": {"300 K": 8.5}, "doping_at_that_power_factor_per_cm3": {"300 K": 2e+20}, "seebeck_coefficient_at_that_power_factor_microvolt_per_K": {"300 K": 100}}, "gap_of_these_bands_eV": 0.15}, "ground_state": {"method": "r²SCAN", "program": "dft", "energy_above_hull_meV_per_atom": 28, "magnetic_order": "none"}, "notes_on_the_results": {"notes": ["The undoped crystal's own electrons and holes change the coefficient by 10 μV/K or more up to 10¹⁸ per cm³ at 300 K, up to 10²⁰ at 600 K and up to 10²⁰ at 900 K, and the second set's often at heavier doping and lower temperature too. Those values, of which some even have their sign reversed, hang on the gap, and on giving electrons and holes the same relaxation time. r²SCAN usually makes a gap too narrow. HSE06 gives these bands a gap of 0.72 eV.", "The bands have a gap of 0.15 eV, against a gap of 0.15 eV without spin–orbit coupling. A narrow gap or an overlap can change much with the method, and these results with it.", "Within 0.3 eV of their top, the valence bands have maxima at Γ (one valley), at Γ (one valley, 0.03 eV lower) and at Γ (one valley, 0.08 eV lower).", "The highest power factor is sought among the dopings of 10¹⁷ to 10²¹ per cm³ that give the coefficient the carriers' own sign, and leave the Fermi level within 0.5 eV of the gap. At 900 K it is still rising at one of those limits. At 300 K its coefficient is under 100 μV/K in size, so the carriers' own conduction of heat would leave a poor thermoelectric.", "The remaining notes are on the crystal's structure and ground state.", "In r²SCAN, a gap as narrow as this crystal's is often half the real one, or less."]}, "run_times": {"this_property": ["r²SCAN+SOC single point with band energies, 3 runs (8 atoms, 224 k-points): from 9 s (bands at 130 k-points) to 14 s (bands at 129 k-points) on 16 vCPUs (AMD EPYC), summing to 35 s.", "BoltzTraP2, band interpolation and Boltzmann transport (8 atoms, 5 bands, 357 irreducible k-points): 8 s on 4 vCPUs (Intel Xeon).", "BoltzTraP2, band interpolation and search for valleys (8 atoms, 5 bands, 357 irreducible k-points): 6 s on 4 vCPUs (Intel Xeon).", "Together these used 10 vCPU-minutes."]}}